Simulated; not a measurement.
{"title": "Electromigration: the electrons' wind on dissolved Al as it jumps into a vacancy of Ir", "method": "Plane-wave PAW DFT, at 570 eV with a Fermi–Dirac smearing of 0.1 eV and no spin–orbit coupling, in a cell of 64 sites at the cold lattice. r²SCAN relaxed this named jump's ends, from shaken starts, and its path, by a nudged elastic band of five images, and searched its start and top for lower electronic states. Other routes through the crystal weren't searched here. On a spline through that band, and with no further relaxation, 9 images (half of them by symmetry) gave self-consistent Hamiltonians on 5×5×5 k-points, which the program projected on s, p and d orbitals on 2×2×2. The highest energy is that of a parabola through the top three. The wind is from our own script, and not from that program. It sets each Hamiltonian into the infinite crystal, solves for the scattered waves at the Fermi level (broadened by 0.06 eV) to all orders, fills them as a current would with one relaxation time for all, and sums their work on the atom and its yielding neighbours. Between images it interpolates the Hamiltonians by a cubic, and takes more points of that wherever the force peaks. PBEsol, RPBE and LAK take the same path, scaled to each one's own volume of the crystal, and start from the same spin state. This is a jump in the bulk, whereas atoms in a thin line mostly move along its boundaries and faces. LAK's energies aren't given.", "our tests": "From cells of 64 sites to ones of 108 or 125, r²SCAN's K changed by 1 to 11% for the own atoms of Al, Cu and Mo, by 9 µΩ·cm (over half of a value near zero) for Rh's, and by 40% for Ni in NiAl. From about 100 sites to twice as many, it changed by 7% for that jump and by 4% for one of Al in CuAl2. Twice as many images changed it by 2% or less for Mn in Cu and Nb in Al3Nb, by 3 and 12 µΩ·cm (17% and nearly all, of values near zero) for Ir in IrAl and Rh in RhSi, and by 6 to 48% for Co in Cu, Rh, Ir, W and Co2Si, whose electronic state seems to switch on the way. A band of 11 images changed it by at most 5% in five crooked jumps, and twice the broadening raised Mo's by 11%. On unrelaxed jumps in PBEsol, a rough second route through the program's own linear response gave the force at the top within about 15% in Cu and Al and 35% in Mo. The single relaxation time is untested, and matters most where electrons and holes nearly cancel.", "lab check": "This method missed its lab check. Against 14 firmly measured effective charges times resistivities, nearly all in noble or simple metals, the main method had the wrong sign in 1 (sodium, whose cold cell distorted), and erred by a factor of 1.7 on average, with a wrong sign counted as tenfold. Against 14 less certain ones it had the wrong sign in 4, and the factor was 3.3. In transition metals its sign was wrong in 3 of 4. Most measurements include the direct force, and laboratories differ severalfold. We found none for Ru, Mo, Rh, Ir, W or a compound.", "host": {"formula": "Ir", "structure": "fcc", "space group": "Fm-3m (225)", "a, b and c in r²SCAN, Å": [3.846, 3.846, 3.846]}, "jump": {"sites": "from the Ir site to another", "length, Å": 2.72, "in units of a, b and c": [0.0, 0.5, 0.5]}, "result": {"about": "K is the current's work over the whole jump, divided by the jump's length, the charge e and the current density. It's negative where the atom is pushed along the electrons' flow, towards the anode, and K over the metal's resistivity is the wind's part of this jump's effective charge Z*. The field's direct force isn't in it. An element's measured Z* combines all the jumps that carry it through the crystal, and a solute's also has the flow of vacancies around it.", "the wind's coefficient K, in µΩ·cm, for a current along the jump": {"r²SCAN": 48, "PBEsol": 49, "RPBE": 49, "LAK": 47}, "K with the Fermi level 0.05 eV lower and higher, in r²SCAN": [50, 47], "direction": "As calculated, with the current along the jump, the wind pushes it against the electrons' flow in each method, and their range is 4% of their mean. K's real sign may be the opposite, since this method often had the wrong sign against the few, uncertain measurements in transition metals.", "the size of its mean force at 10 MA/cm², in r²SCAN, eV/µm": 0.048, "the highest energy over the start, with no current, eV": {"r²SCAN": 0.67, "PBEsol": 0.7, "RPBE": 0.63}, "rates": {"about": "The common logarithm of (kT/h) exp(−E/kT), per second, for this jump once the vacancy is there, with the highest energy as E. The prefactor is assumed, so it may be a power of ten or two off. In our tests, larger cells changed such barriers by up to 7%, or by up to about 2.5 powers of ten at 105 °C.", "105 °C": {"r²SCAN": 4.0, "PBEsol": 3.6, "RPBE": 4.5}, "400 °C": {"r²SCAN": 8.1, "PBEsol": 7.9, "RPBE": 8.4}}}, "along the path, in r²SCAN": {"the atom's progress along the jump at each image, Å": [0.1, 0.41, 0.72, 1.04, 1.36, 1.68, 2.0, 2.31, 2.61], "energy at each image, eV": [0.0, 0.13, 0.38, 0.59, 0.66, 0.59, 0.38, 0.13, 0.0], "K in each stretch between images, µΩ·cm": [142, 76, 14, -19, -19, 14, 76, 142], "its nearest atoms in r²SCAN, Å": {"at the start": ["4 Ir at 2.68", "2 Ir at 2.70", "4 Ir at 2.77", "1 Ir at 2.79"], "at the top": ["4 Ir at 2.44"]}, "the whole defect's resistivity, µΩ·cm per at.%": {"by our script, with Ziman's formula, along the jump": {"at the start": 6.07, "at the middle image": 6.09}}}, "series": ["The electrons' wind on dissolved Al in conductors for wiring", "The electrons' wind on atoms that jump 2.72 Å into a vacancy of Ir"], "structures, in r²SCAN": {"crystal": {"primitive vectors, Å": [[0.0, 1.9228, 1.9228], [1.9228, 0.0, 1.9228], [1.9228, 1.9228, 0.0]], "atoms, Å": ["Ir 0 0 0"], "supercell, in primitive vectors": [[4, 0, 0], [0, 4, 0], [0, 0, 4]]}, "the jump's two sites, Å": [[0.0, 0.0, 0.0], [0.0, 1.9228, 1.9228]], "the atom and its nearest at the start, from its first site": ["Al 0 0.074 0.074", "Ir 1.94 0.008 1.924", "Ir -1.94 0.008 1.923", "Ir 1.94 1.924 0.008", "Ir -1.94 1.924 0.008", "Ir 0 -1.896 1.924", "Ir 0 1.924 -1.895", "Ir -1.924 -1.92 -0.001", "Ir -1.924 -0.001 -1.92", "Ir 1.924 -0.001 -1.92", "Ir 1.924 -1.92 0", "Ir 0 -1.899 -1.899", "Ir 0 0.014 3.82", "Ir 0.001 3.821 0.014", "Ir -3.838 0 0", "Ir 3.838 0 0", "Ir 0 -3.829 -0.003", "Ir 0 -0.003 -3.829"], "the atom and its nearest at the top, from its first site": ["Al 0 0.961 0.961", "Ir 2.014 1.936 -0.013", "Ir 2.014 -0.013 1.936", "Ir -2.014 -0.013 1.936", "Ir -2.014 1.936 -0.013", "Ir 0 1.905 -1.883", "Ir 0 0.018 3.806", "Ir -0.001 -1.884 1.905", "Ir 0.001 3.807 0.017", "Ir -1.911 1.928 3.826", "Ir -1.911 3.826 1.927", "Ir 1.911 -0.005 -1.903", "Ir 1.911 -1.903 -0.005", "Ir -1.911 -1.903 -0.005", "Ir -1.911 -0.005 -1.903", "Ir 1.911 3.826 1.928", "Ir 1.911 1.928 3.826", "Ir 0 3.821 3.821", "Ir 0 -1.898 -1.898"]}, "run_times": ["r²SCAN relaxation of the perfect crystal (1 atoms): 4 s on 8 vCPUs (AMD EPYC).", "r²SCAN relaxations and nudged elastic band in the DFT code (63 atoms): 2,367 s on 16 vCPUs (AMD EPYC).", "r²SCAN single points along a jump, with their models in local orbitals, in the DFT code (63 atoms): 824 s on 16 vCPUs (AMD EPYC).", "PBEsol stresses of the perfect crystal, for its volume, in the DFT code (1 atoms): 7 s on 8 vCPUs (AMD EPYC).", "PBEsol single points along a jump, with their models in local orbitals, in the DFT code (63 atoms): 1,364 s on 16 vCPUs (Intel Xeon).", "RPBE stresses of the perfect crystal, for its volume, in the DFT code (1 atoms): 7 s on 8 vCPUs (AMD EPYC).", "RPBE single points along a jump, with their models in local orbitals, in the DFT code (63 atoms): 580 s on 16 vCPUs (AMD EPYC).", "LAK stresses of the perfect crystal, for its volume, in the DFT code (1 atoms): 8 s on 8 vCPUs (AMD EPYC).", "LAK single points along a jump, with their models in local orbitals, in the DFT code (63 atoms): 696 s on 16 vCPUs (AMD EPYC).", "r²SCAN residual resistivity in the DFT code (63 atoms): 140 s on 16 vCPUs (AMD EPYC)."]}